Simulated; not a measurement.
{"material": "amorphous Si₅₁Ca₄₉ oxynitride with 39% N", "family": "silicate glasses and oxynitrides", "design": {"base": "Si", "second": "Ca", "second_percent": 49, "third": null, "third_percent": 0, "fourth": null, "fourth_percent": 0, "nitrogen": 39}, "nominal_atomic_percent": {"Ca": 21.65, "N": 21.77, "O": 34.05, "Si": 22.53}, "method": "One cell of this glass, which learned potentials quenched from the melt and DFT then relaxed. One cell's values scatter about the glass's. Springs kept the hot anions from pairing. So fast a quench leaves more disorder than a real glass has, and the composition may really crystallise or unmix. VASP then calculated the cells in r²SCAN+rVV10 at one k-point, without spin. A cell counts as relaxed if no force is over 0.15 eV/Å. A learned potential proposes how the ions follow a strain or a field, and directions in which it slides are pinned. That can leave one cell's modulus a fifth too high. The moduli are Voigt's averages, an upper bound. Neighbours are counted within 1.32 times the cation's usual distance to its three nearest anions, and their means are over the cations. The mean bond length averages each kind of bond's median. The formation energy is from the elements' crystals and molecules, whose runs had their own cutoff and k-meshes, with no correction. The electrons' responses are plain r²SCAN's. The spectrum is of independent electrons on a finer mesh, with the empty bands raised by HSE06's shift. Tauc's line is fitted where α is 30,000 to 200,000 per cm, and no gap is given where it ends well below the cells' lowest transitions. The index is at 633 nm, from ε∞ in a finite field, with that spectrum's dispersion.", "check_against_measurements": {"summary": "Against measurements on dense films and bulk glasses of oxides and oxynitrides, this method's mean error, and its root-mean-square error in a change, were: density 1% low and 5% (45 cases); Young's modulus 18% low and 21% (29 cases); index 1% high and 3% (34 cases); dielectric constant κ 3% low and 37% (76 cases); Tauc gap 13% low and 23% (31 cases, and 1 with no value). Over amorphous materials of all sorts, they were 1% high and 2% for 50 bond lengths, and 1% high and 13% for 53 coordination numbers. No formation energy or thermal conductivity was compared.", "properties": {"density": {"bar": "met", "least_change_taken_as_resolved": "12%"}, "Young's modulus": {"bar": "missed, with an error in a change of 21% (23% among films), against a bar of 11% and 64% for predicting no change", "least_change_taken_as_resolved": "26%"}, "refractive index": {"bar": "missed, with an error in a change of 4.1% among films, against a bar of 3.5% and 19% for predicting no change", "least_change_taken_as_resolved": "7%"}, "dielectric constant κ": {"bar": "missed, with an error in a change of 37% (45% among films), against a bar of 15% and 90% for predicting no change", "least_change_taken_as_resolved": "45%"}, "Tauc gap": {"bar": "missed, with an error in a change of 23%, against a bar of 9% and 39% for predicting no change", "least_change_taken_as_resolved": "26%"}, "mean bond length": {"bar": "missed, with an error in a change of 2.7% among films, against a bar of 2% and 22% for predicting no change", "least_change_taken_as_resolved": "4%"}, "mean coordination number": {"bar": "missed, with an error in a change of 13% (15% among films), against a bar of 10% and 69% for predicting no change", "least_change_taken_as_resolved": "17%"}}}, "atoms_in_the_cell": {"Ca": 22, "N": 22, "O": 35, "Si": 23}, "density_g_per_cm3": 2.971, "mean_coordination": 5.022, "mean_bond_length_angstrom": 2.126, "formation_energy_ev_per_atom": -2.472, "static_dielectric_constant": 10.81, "refractive_index": 1.827, "tauc_gap_ev": 4.92, "electronic_dielectric_constant": 3.251, "hse06_gap_between_levels_at_gamma_ev": 3.987, "failures": ["It gave no elastic constants. They came out unstable, which this method's noise can cause."], "structure_from_the_learned_potential": {"cubic_cell_side_angstrom": 11.04, "positions_angstrom": {"Ca": [[8.688, 0.465, 0.516], [7.208, 0.918, 4.329], [7.328, 4.114, 5.644], [4.72, 8.518, 8.186], [1.55, 1.761, 1.383], [7.234, 9.251, 2.805], [6.464, 7.168, 0.22], [4.171, 4.298, 3.757], [8.299, 6.723, 7.84], [1.856, 9.927, 3.231], [1.215, 6.436, 1.875], [2.448, 7.154, 5.544], [9.653, 10.389, 6.63], [2.092, 3.581, 9.214], [6.454, 3.441, 1.396], [2.085, 8.037, 10.053], [4.955, 10.516, 0.643], [9.9, 5.44, 10.561], [4.622, 1.978, 6.537], [10.79, 1.106, 9.306], [9.299, 7.732, 4.436], [1.633, 1.105, 5.797]], "N": [[9.069, 1.956, 7.866], [6.669, 4.825, 3.585], [3.816, 0.634, 4.683], [5.82, 4.869, 10.507], [0.463, 4.214, 1.823], [6.357, 2.713, 8.765], [10.994, 8.074, 0.103], [0.259, 3.529, 4.862], [7.667, 6.925, 2.534], [6.858, 0.315, 8.608], [9.04, 9.849, 9.503], [9.37, 5.473, 4.262], [2.861, 10.045, 8.834], [10.303, 2.052, 2.698], [5.269, 9.756, 6.198], [2.389, 9.729, 5.892], [0.096, 10.61, 1.782], [6.802, 7.506, 5.07], [8.695, 4.293, 1.586], [10.686, 0.545, 4.648], [1.433, 7.998, 7.754], [6.418, 5.319, 7.701]], "O": [[8.465, 7.213, 10.187], [4.268, 7.088, 9.978], [6.766, 1.855, 6.295], [0.402, 6.034, 6.105], [2.336, 2.834, 3.306], [7.244, 8.801, 7.598], [2.773, 8.042, 1.815], [10.474, 6.363, 8.598], [4.437, 0.957, 9.857], [10.976, 3.559, 8.825], [0.592, 10.806, 7.573], [10.987, 8.197, 2.897], [7.889, 9.883, 5.216], [8.693, 2.553, 4.785], [6.574, 1.308, 0.193], [4.205, 6.742, 6.745], [8.962, 9.124, 1.032], [5.748, 10.992, 2.81], [3.892, 4.82, 8.507], [3.318, 0.41, 1.99], [2.012, 5.422, 3.753], [2.912, 4.984, 10.872], [1.888, 1.378, 10.161], [4.606, 4.177, 5.998], [3.855, 8.952, 3.934], [10.067, 2.341, 0.173], [2.837, 1.675, 7.821], [8.405, 4.374, 9.154], [5.092, 2.407, 2.925], [9.905, 8.044, 6.625], [5.354, 8.565, 1.655], [9.437, 4.504, 6.769], [4.762, 6.634, 3.244], [6.294, 9.234, 10.043], [8.624, 11.033, 2.769]], "Si": [[7.423, 1.703, 7.755], [9.406, 8.502, 10.516], [6.428, 6.538, 3.723], [10.397, 4.899, 5.434], [10.197, 2.25, 4.402], [10.609, 8.999, 1.525], [6.707, 8.964, 5.925], [9.528, 3.556, 8.14], [6.673, 4.372, 9.09], [4.802, 5.315, 7.162], [1.229, 4.003, 3.393], [10.071, 3.282, 1.546], [0.048, 7.163, 7.36], [6.02, 1.355, 9.714], [8.281, 5.295, 2.922], [4.232, 5.458, 10.06], [10.2, 0.366, 2.978], [3.941, 10.061, 5.27], [1.785, 9.647, 7.499], [7.402, 9.783, 8.987], [4.432, 0.925, 3.113], [4.176, 8.04, 2.603], [2.948, 0.669, 9.126]]}}, "structure_relaxed_by_dft": {"cubic_cell_side_angstrom": 11.023, "positions_angstrom": {"Ca": [[8.66, 0.445, 0.496], [7.193, 0.906, 4.321], [7.326, 4.118, 5.623], [4.728, 8.526, 8.168], [1.535, 1.738, 1.388], [7.23, 9.25, 2.774], [6.462, 7.161, 0.221], [4.17, 4.292, 3.743], [8.285, 6.704, 7.821], [1.835, 9.902, 3.24], [1.214, 6.421, 1.867], [2.455, 7.151, 5.527], [9.639, 10.362, 6.633], [2.086, 3.583, 9.214], [6.454, 3.421, 1.39], [2.098, 7.986, 10.043], [4.922, 10.488, 0.64], [9.891, 5.424, 10.545], [4.611, 2.007, 6.535], [10.775, 1.113, 9.296], [9.272, 7.726, 4.439], [1.639, 1.099, 5.792]], "N": [[9.052, 1.955, 7.846], [6.656, 4.811, 3.563], [3.816, 0.645, 4.684], [5.803, 4.862, 10.495], [0.464, 4.204, 1.826], [6.34, 2.704, 8.75], [10.973, 8.051, 0.107], [0.264, 3.52, 4.863], [7.66, 6.924, 2.543], [6.852, 0.309, 8.591], [9.046, 9.834, 9.473], [9.352, 5.467, 4.258], [2.858, 10.022, 8.837], [10.305, 2.049, 2.697], [5.28, 9.747, 6.178], [2.393, 9.718, 5.891], [0.094, 10.594, 1.767], [6.786, 7.447, 5.105], [8.687, 4.296, 1.574], [10.67, 0.531, 4.638], [1.443, 7.979, 7.747], [6.407, 5.31, 7.691]], "O": [[8.449, 7.198, 10.156], [4.295, 7.096, 9.95], [6.747, 1.856, 6.275], [0.402, 6.031, 6.089], [2.334, 2.814, 3.31], [7.238, 8.78, 7.587], [2.759, 8.042, 1.809], [10.456, 6.352, 8.589], [4.423, 0.957, 9.861], [10.956, 3.554, 8.821], [0.592, 10.79, 7.564], [10.961, 8.186, 2.902], [7.892, 9.838, 5.185], [8.677, 2.549, 4.766], [6.56, 1.292, 0.198], [4.194, 6.754, 6.747], [8.941, 9.106, 1.021], [5.726, 10.967, 2.811], [3.885, 4.816, 8.496], [3.292, 0.389, 1.996], [2.01, 5.413, 3.745], [2.877, 5.045, 10.843], [1.877, 1.38, 10.153], [4.598, 4.19, 5.977], [3.84, 8.945, 3.93], [10.041, 2.322, 0.176], [2.835, 1.671, 7.813], [8.387, 4.366, 9.139], [5.066, 2.405, 2.886], [9.895, 8.041, 6.622], [5.347, 8.553, 1.648], [9.421, 4.504, 6.76], [4.751, 6.632, 3.247], [6.298, 9.226, 10.039], [8.602, 0.006, 2.746]], "Si": [[7.405, 1.7, 7.736], [9.398, 8.483, 10.484], [6.417, 6.523, 3.726], [10.383, 4.89, 5.423], [10.188, 2.24, 4.4], [10.591, 8.985, 1.52], [6.702, 8.931, 5.911], [9.509, 3.553, 8.129], [6.653, 4.363, 9.079], [4.793, 5.322, 7.152], [1.229, 3.989, 3.39], [10.056, 3.275, 1.545], [0.057, 7.15, 7.352], [6.008, 1.343, 9.699], [8.272, 5.291, 2.913], [4.229, 5.467, 10.044], [10.181, 0.365, 2.965], [3.943, 10.053, 5.263], [1.788, 9.629, 7.497], [7.405, 9.767, 8.973], [4.412, 0.924, 3.108], [4.166, 8.036, 2.598], [2.94, 0.665, 9.121]]}}, "run_times": ["melt and quench on the learned potential PET-MAD-S 1.6 (with VASP's single points, to correct its pressure), 6 runs (99 to 102 atoms): 7,090 to 7,543 s each on 4 vCPUs (AMD EPYC).", "r²SCAN+rVV10 relaxation in VASP, 6 runs (99 to 102 atoms): 293 to 1,374 s each on 16 vCPUs (AMD EPYC, Intel Xeon).", "r²SCAN response to a field in VASP, 4 runs (99 to 102 atoms): 1,047 to 1,591 s each on 16 vCPUs (AMD EPYC, Intel Xeon).", "r²SCAN+rVV10 force constants in VASP, 4 runs (99 to 102 atoms): 675 to 1,406 s each on 16 vCPUs (AMD EPYC).", "r²SCAN+rVV10 elastic constants in VASP, 3 runs (99 to 102 atoms): 893 to 1,222 s each on 16 vCPUs (AMD EPYC, Intel Xeon).", "HSE06 levels in VASP, 4 runs (99 to 102 atoms): 169 to 337 s each on 16 vCPUs (AMD EPYC, Intel Xeon).", "r²SCAN optical spectrum in VASP, 4 runs (99 to 102 atoms): 598 to 802 s each on 16 vCPUs (AMD EPYC, Intel Xeon).", "r²SCAN+rVV10 elastic constants in VASP, with no result, 3 runs: 1,051 to 1,440 s each on 16 vCPUs (AMD EPYC, Intel Xeon)."]}